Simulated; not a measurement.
{"formula": "PdGe3Te4", "space_group": "Imm2", "property": "electric field gradients and quadrupole couplings", "method": {"name": "r²SCAN+rVV10", "program": "our DFT code", "known_error": "In our tests on 74 crystals, 83 quadrupole couplings of various elements lay typically 10% from the measured ones, and within 25% four times in five, though small ones can be far off."}, "notes": ["The gradients are for atoms at rest. Vzz is the tensor's principal value of largest size. A coupling is the size of eQVzz/h, for the isotope's tabulated quadrupole moment Q (Stone, IAEA, INDC(NDS)-0833, 2021). A site's number counts its element's sites in the structure's order.", "Spin–orbit coupling is left out, which can move the gradients at and beside Te. In our tests it moved some heavy elements' by next to nothing, and Bi's in Bi₂Se₃ by over half.", "The gradient at Pd is what is left of large parts that cancel. In our repeats of gradients over 0.3 × 10²¹ V/m² that passed our other checks, our DFT code's and VASP's sizes differed by over a quarter at 3 of 36 sites of Pd and 12 of 55 of Pt."], "caution": "Some of these results are doubtful; see the notes after them.", "structure": {"cell": {"a": 5.809, "b": 11.529, "c": 5.841}, "sites": [["Pd", "2a", 0, 0, 0], ["Ge", "2b", 0, 0.5, 0.0154], ["Ge", "4d", 0, 0.2499, 0.5208], ["Te", "2a", 0, 0, 0.495], ["Te", "2b", 0, 0.5, 0.4931], ["Te", "4d", 0, 0.2394, 0.9942]], "relaxed_in": "r²SCAN+rVV10", "starting_structure": "a calculated one from the Alexandria database"}, "values": {"sites": {"Pd": {"Vzz_1e21_V_per_m2": -0.98, "asymmetry": 0.48, "isotope": "105Pd", "quadrupole_coupling_size_MHz": 15.7, "highest_NQR_line_MHz": 4.51}, "Ge1": {"Vzz_1e21_V_per_m2": -1.09, "asymmetry": 0.47, "Vzz_axis": "along c (towards a neighbouring Te)", "isotope": "73Ge", "quadrupole_coupling_size_MHz": 5.15, "highest_NQR_line_MHz": 0.844}, "Ge2": {"Vzz_1e21_V_per_m2": 1.23, "asymmetry": 0.62, "Vzz_axis": "along a (towards a neighbouring Te)", "isotope": "73Ge", "quadrupole_coupling_size_MHz": 5.83, "highest_NQR_line_MHz": 0.941}, "Te1": {"Vzz_1e21_V_per_m2": -3.73, "asymmetry": 0.08}, "Te2": {"Vzz_1e21_V_per_m2": -2.34, "asymmetry": 0.07}, "Te3": {"Vzz_1e21_V_per_m2": -1.27, "asymmetry": 0.49}}}, "ground_state": {"method": "r²SCAN+rVV10", "program": "our DFT code", "energy_above_hull_meV_per_atom": 92, "magnetic_order": "none"}, "repeats": [{"of": "a calculation of field gradients", "report": ["Electric field gradients at Ge, by VASP in r²SCAN+rVV10, for the crystal at rest. Vzz is the tensor's principal value of largest size, in 10²¹ V/m², and η its asymmetry. C_Q is the size of eQVzz/h, for ⁷³Ge, which has spin 9/2 and Q = −196 mb. Every atom is held where it was in our DFT code's calculation of the field gradients.", "Ge1: Vzz = −1.02 along c (towards a neighbouring Te) and η = 0.46, so ⁷³Ge has C_Q = 4.82 MHz and its highest NQR line at 0.789 MHz. A coarser mesh of k-points changes it by 19%.", "Ge2: Vzz = +1.15 along a (towards a neighbouring Te) and η = 0.61, so ⁷³Ge has C_Q = 5.47 MHz and its highest NQR line at 0.884 MHz. A coarser mesh of k-points changes it by 13%.", "Of these sites Ge2 counts, since its gradient is the largest.", "Vzz at other sites: Pd −1.33, Te1 −3.71, Te2 −2.40, Te3 −1.22.", "Spin–orbit coupling is left out, which can move the gradients at and beside Te.", "In our tests in r²SCAN, gradients of over 10²¹ V/m² differed between the two codes by 2.5% in the median, and by 14% or more at one site in ten.", "The number of sites follows from the structure, which the repeat holds, so it isn't checked."]}], "notes_on_the_results": {"notes": ["At Ge1, a coarser mesh of k-points changes the gradient by 19%.", "At Ge2, a coarser mesh of k-points changes the gradient by 13%.", "By Löwdin's projections, Ge1's p orbital along the axis of Vzz holds 0.76 electrons, and the two across it 0.76 each on average; Ge2's p orbital along the axis of Vzz holds 0.76 electrons, and the two across it 0.77 each on average. These counts move charge from anions to cations, so they compare only between sites with like neighbours, and to about 0.03 electron. In our tests an imbalance of under 0.2 electron followed the gradient poorly.", "At Pd, Te1, Te2 and Te3, a coarser mesh of k-points may change the gradient by up to a quarter, or by 0.04 × 10²¹ V/m² where it is small."]}, "run_times": {"this_property": ["Our DFT code, r²SCAN+rVV10 single point with electric field gradients, 2 runs (8 atoms): 12 s (972 k-points) and 42 s (2,000 k-points) on 16 vCPUs.", "Our DFT code, r²SCAN+rVV10 single point (8 atoms, 432 k-points): 69 s on 4 vCPUs (Intel Xeon).", "Together these used 19 vCPU-minutes."]}}